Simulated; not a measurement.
{"formula": "Ti2Pd2Ag2InAl", "space_group": "P-4m2", "property": "Bader charges", "method": {"name": "r²SCAN, with Bader's analysis of the density", "program": "our DFT code", "known_error": "In our tests on over 100 crystals, our DFT code's and VASP's mean charges of an element differed by 0.01 e in the median, and by about 0.3 e at most, in perchlorates, where our DFT code's match a calculation with all the electrons."}, "notes": ["Sites are numbered by element in the order of the structure's list, and are given only where an element's atoms differ by 0.05 e or more.", "A Bader charge is not an oxidation state: in a salt it's usually smaller, and in an alloy it also counts how the atoms share the space.", "Our own script averages the atoms' charges, and gives any maximum of the density on a bond between two like atoms of a non-metal or metalloid to those atoms.", "Electrons between the atoms, as in an electride, count as an atom's unless the density has a maximum there."], "caution": "The crystal's structure or ground state is in some doubt; see the notes after the results.", "values": {"mean_charges_e": {"Ti": 1.42, "Pd": -1.4, "Ag": -0.81, "In": 0.16, "Al": 1.41}, "charges_of_unlike_sites_e": {"Ti1": 1.38, "Ti2": 1.47}, "mean_basin_volumes_Å3": {"Ti": 10.8, "Pd": 21.7, "Ag": 19.5, "In": 18.4, "Al": 8.9}}, "structure": {"cell": {"a": 4.417, "c": 6.718}, "sites": [["Ti", "1a", 0, 0, 0], ["Ti", "1c", 0.5, 0.5, 0.5], ["Pd", "2g", 0, 0.5, 0.2743], ["Ag", "2g", 0, 0.5, 0.7375], ["In", "1b", 0.5, 0.5, 0], ["Al", "1d", 0, 0, 0.5]], "relaxed_in": "r²SCAN", "starting_structure": "a calculated one from the Open Quantum Materials Database"}, "ground_state": {"method": "r²SCAN", "program": "our DFT code", "energy_above_hull_meV_per_atom": 65, "magnetic_order": "antiferromagnetic", "kind_of_order_is_decided_in_this_method": false}, "notes_on_the_results": {"notes": ["The remaining notes are on the crystal's structure and ground state.", "The magnetic order is undecided, since the lowest states are too close to rank with confidence. DFT often gives a metal weak moments that the real one lacks, so this one's may not be real."]}, "run_times": {"this_property": ["Our DFT code, r²SCAN single point with Bader charges (16 atoms, 320 k-points, spin-polarised): 77 s on 16 vCPUs (AMD EPYC)."]}}